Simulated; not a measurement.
{"series": "Crystals in P6_3/mmc with 4 S, 2 Ta and 2 X in the primitive cell: Hall coefficients", "what_changes": "the element X, and at times its site or the structure's type", "about": "These values are gathered from the members' own records, and the series may have further members that aren't given here. A pair of members is compared in the methods that have both. The methods disagree on it if two put it in opposite orders, each by more than any stated margin, and it's otherwise too close to tell if one is within that margin. Signs are counted likewise. A percentage is null where the mean size is within the margin. Agreement between methods doesn't show that they're right.", "quantities": [{"quantity": "the mean weak-field Hall coefficient at 295 K, for equal mean free paths, in 1e-10 m³/C", "methods_and_checks": ["Plane-wave PAW DFT, on perfect crystals at zero pressure, some of which may really be disordered, or stable only at another pressure or temperature. The main method is r²SCAN. Every method takes the main one's 0 K lattice. The transport is semiclassical, and the scattering isn't calculated: all states are assumed to have equal paths. The mean is a third of the Hall tensor's trace, and is negative for electrons. Our Hall coefficients missed their lab check, which was fixed beforehand for equal paths. In 15 nonmagnetic compounds at room temperature, two of them silicides and none an aluminide, the main method's differed from the measured ones by a median 59%, with one sign wrong, and 5 of 14 elements' signs were wrong too. For equal times the compounds' differed by 57%, with no sign wrong. With the phonons' own scattering they differed by 39%, with no sign wrong, in the 14 that gave a value. Most of the measurements are of films or were read off figures, and three doubtful ones were left out. Other studies of three of our worst misses, which we looked for only afterwards, differ from those used by up to tenfold and lie nearer to ours, so these figures may overstate our errors up to twofold."], "members": [{"member": "InTaS2 (P6_3/mmc)", "note": "Dispersion may matter to its structure, and was left out, so any weakly bound layers or chains may lie too far apart. In r²SCAN its bands' parts of the mean Hall coefficient for equal paths nearly cancel, so unequal scattering could change even its sign. In r²SCAN its ρλ differs 2-fold between directions, so a polycrystal's Hall coefficient can lie far from this mean.", "r²SCAN": 2.18, "PBEsol": 1.58, "LAK": 2.74, "HSE06": 2.05, "r²SCAN with spin–orbit coupling": 1.69}, {"member": "SnTaS2 (P6_3/mmc)", "note": "In HSE06 the program warned of a possible lower state, with a gap or unpaired spins, though true metals can get that warning too. None was searched for. At 0 K, finer settings move r²SCAN's Hall tensor for equal paths by over 5% of its largest component. In r²SCAN its bands' parts of the mean Hall coefficient for equal paths nearly cancel, so unequal scattering could change even its sign. In r²SCAN its ρλ differs 3.4-fold between directions, so a polycrystal's Hall coefficient can lie far from this mean. In r²SCAN with spin–orbit coupling the run for a better Hall tensor at 295 K gave no value, so it's that of the program's orbits, and may be 10% off or much more.", "r²SCAN": 3.22, "PBEsol": 7.4, "LAK": 1.68, "HSE06": 4.13, "r²SCAN with spin–orbit coupling": 5.4}, {"member": "PbTaS2 (P6_3/mmc)", "note": "In HSE06 the program warned of a possible lower state, with a gap or unpaired spins, though true metals can get that warning too. None was searched for. At 0 K, finer settings move r²SCAN's Hall tensor for equal paths by over 5% of its largest component. In r²SCAN its ρλ differs 2.9-fold between directions, so a polycrystal's Hall coefficient can lie far from this mean. In r²SCAN with spin–orbit coupling the run for a better Hall tensor at 295 K gave no value, so it's that of the program's orbits, and may be 10% off or much more.", "r²SCAN": 9.02, "PBEsol": 8.73, "LAK": 9.11, "HSE06": 9.14, "r²SCAN with spin–orbit coupling": 5.61}], "agreement": {"margin": 0.05, "all methods": {"on_each_member's_sign": {"agree": 3, "disagree": 0}, "on_each_pair's_order": {"agree": 2, "disagree": 1}}, "PBEsol against r²SCAN": {"on_each_member's_sign": {"agree": 3, "disagree": 0}, "on_each_pair's_order": {"agree": 3, "disagree": 0}, "mean_difference": 1.1, "mean_absolute_difference_as_percent_of_the_mean_size": 35.2, "mean_absolute_difference_in_changes_between_members_as_percent_of_their_mean_size": 69.9}, "LAK against r²SCAN": {"on_each_member's_sign": {"agree": 3, "disagree": 0}, "on_each_pair's_order": {"agree": 2, "disagree": 1}, "mean_difference": -0.297, "mean_absolute_difference_as_percent_of_the_mean_size": 15.2, "mean_absolute_difference_in_changes_between_members_as_percent_of_their_mean_size": 30.7}, "HSE06 against r²SCAN": {"on_each_member's_sign": {"agree": 3, "disagree": 0}, "on_each_pair's_order": {"agree": 3, "disagree": 0}, "mean_difference": 0.3, "mean_absolute_difference_as_percent_of_the_mean_size": 8.0, "mean_absolute_difference_in_changes_between_members_as_percent_of_their_mean_size": 15.2}, "r²SCAN with spin–orbit coupling against r²SCAN": {"on_each_member's_sign": {"agree": 3, "disagree": 0}, "on_each_pair's_order": {"agree": 3, "disagree": 0}, "mean_difference": -0.573, "mean_absolute_difference_as_percent_of_the_mean_size": 42.2, "mean_absolute_difference_in_changes_between_members_as_percent_of_their_mean_size": 81.7}}}, {"quantity": "the mean weak-field Hall coefficient at 295 K, for equal relaxation times, in 1e-10 m³/C", "methods_and_checks": ["Plane-wave PAW DFT, on perfect crystals at zero pressure, some of which may really be disordered, or stable only at another pressure or temperature. The main method is r²SCAN. Every method takes the main one's 0 K lattice. The transport is semiclassical, and the scattering isn't calculated: all states are assumed to have equal times. The mean is a third of the Hall tensor's trace, and is negative for electrons. Our Hall coefficients missed their lab check, which was fixed beforehand for equal paths. In 15 nonmagnetic compounds at room temperature, two of them silicides and none an aluminide, the main method's differed from the measured ones by a median 59%, with one sign wrong, and 5 of 14 elements' signs were wrong too. For equal times the compounds' differed by 57%, with no sign wrong. With the phonons' own scattering they differed by 39%, with no sign wrong, in the 14 that gave a value. Most of the measurements are of films or were read off figures, and three doubtful ones were left out. Other studies of three of our worst misses, which we looked for only afterwards, differ from those used by up to tenfold and lie nearer to ours, so these figures may overstate our errors up to twofold."], "members": [{"member": "InTaS2 (P6_3/mmc)", "note": "Dispersion may matter to its structure, and was left out, so any weakly bound layers or chains may lie too far apart. In r²SCAN its bands' parts of the mean Hall coefficient for equal paths nearly cancel, so unequal scattering could change even its sign. In r²SCAN its ρλ differs 2-fold between directions, so a polycrystal's Hall coefficient can lie far from this mean.", "r²SCAN": 0.019, "PBEsol": 0.075, "LAK": -0.122, "HSE06": 0.03, "r²SCAN with spin–orbit coupling": -0.075}, {"member": "SnTaS2 (P6_3/mmc)", "note": "In HSE06 the program warned of a possible lower state, with a gap or unpaired spins, though true metals can get that warning too. None was searched for. At 0 K, finer settings move r²SCAN's Hall tensor for equal paths by over 5% of its largest component. In r²SCAN its bands' parts of the mean Hall coefficient for equal paths nearly cancel, so unequal scattering could change even its sign. In r²SCAN its ρλ differs 3.4-fold between directions, so a polycrystal's Hall coefficient can lie far from this mean. In r²SCAN with spin–orbit coupling the run for a better Hall tensor at 295 K gave no value, so it's that of the program's orbits, and may be 10% off or much more.", "r²SCAN": 1.55, "PBEsol": 2.22, "LAK": 1.15, "HSE06": 1.93, "r²SCAN with spin–orbit coupling": 1.44}, {"member": "PbTaS2 (P6_3/mmc)", "note": "In HSE06 the program warned of a possible lower state, with a gap or unpaired spins, though true metals can get that warning too. None was searched for. At 0 K, finer settings move r²SCAN's Hall tensor for equal paths by over 5% of its largest component. In r²SCAN its ρλ differs 2.9-fold between directions, so a polycrystal's Hall coefficient can lie far from this mean. In r²SCAN with spin–orbit coupling the run for a better Hall tensor at 295 K gave no value, so it's that of the program's orbits, and may be 10% off or much more.", "r²SCAN": 1.82, "PBEsol": 1.8, "LAK": 1.79, "HSE06": 1.93, "r²SCAN with spin–orbit coupling": 1.98}], "agreement": {"margin": 0.05, "all methods": {"on_each_member's_sign": {"agree": 2, "disagree": 1}, "on_each_pair's_order": {"agree": 2, "disagree": 1}}, "PBEsol against r²SCAN": {"on_each_member's_sign": {"agree": 2, "disagree": 0, "too_close_to_tell": 1}, "on_each_pair's_order": {"agree": 2, "disagree": 1}, "mean_difference": 0.235, "mean_absolute_difference_as_percent_of_the_mean_size": 22.0, "mean_absolute_difference_in_changes_between_members_as_percent_of_their_mean_size": 38.3}, "LAK against r²SCAN": {"on_each_member's_sign": {"agree": 2, "disagree": 0, "too_close_to_tell": 1}, "on_each_pair's_order": {"agree": 3, "disagree": 0}, "mean_difference": -0.19, "mean_absolute_difference_as_percent_of_the_mean_size": 16.8, "mean_absolute_difference_in_changes_between_members_as_percent_of_their_mean_size": 20.5}, "HSE06 against r²SCAN": {"on_each_member's_sign": {"agree": 2, "disagree": 0, "too_close_to_tell": 1}, "on_each_pair's_order": {"agree": 2, "disagree": 0, "too_close_to_tell": 1}, "mean_difference": 0.167, "mean_absolute_difference_as_percent_of_the_mean_size": 14.8, "mean_absolute_difference_in_changes_between_members_as_percent_of_their_mean_size": 20.5}, "r²SCAN with spin–orbit coupling against r²SCAN": {"on_each_member's_sign": {"agree": 2, "disagree": 0, "too_close_to_tell": 1}, "on_each_pair's_order": {"agree": 3, "disagree": 0}, "mean_difference": -0.0147, "mean_absolute_difference_as_percent_of_the_mean_size": 10.7, "mean_absolute_difference_in_changes_between_members_as_percent_of_their_mean_size": 15.0}}}, {"quantity": "the transverse magnetoresistance at 295 K, in 10 T and for a path of 10 nm, in %", "methods_and_checks": ["Plane-wave PAW DFT, on perfect crystals at zero pressure, some of which may really be disordered, or stable only at another pressure or temperature. The main method is r²SCAN. Every method takes the main one's 0 K lattice. The transport is semiclassical, and the scattering isn't calculated: all states are assumed to have equal paths. It's a mean over three axes at right angles, and has no lab check."], "members": [{"member": "InTaS2 (P6_3/mmc)", "note": "Dispersion may matter to its structure, and was left out, so any weakly bound layers or chains may lie too far apart.", "r²SCAN": 1.5, "PBEsol": 1.7, "LAK": 1.4, "HSE06": 1.5, "r²SCAN with spin–orbit coupling": 1.4}, {"member": "SnTaS2 (P6_3/mmc)", "note": "In HSE06 the program warned of a possible lower state, with a gap or unpaired spins, though true metals can get that warning too. None was searched for.", "r²SCAN": 1.8, "PBEsol": 1.6, "LAK": 1.7, "HSE06": 1.7, "r²SCAN with spin–orbit coupling": 1.1}, {"member": "PbTaS2 (P6_3/mmc)", "note": "In HSE06 the program warned of a possible lower state, with a gap or unpaired spins, though true metals can get that warning too. None was searched for.", "r²SCAN": 1.0, "PBEsol": 0.97, "LAK": 1.0, "HSE06": 1.0, "r²SCAN with spin–orbit coupling": 2.8}], "agreement": {"margin": 0.01, "all methods": {"on_each_member's_sign": {"agree": 3, "disagree": 0}, "on_each_pair's_order": {"agree": 0, "disagree": 3}}, "PBEsol against r²SCAN": {"on_each_member's_sign": {"agree": 3, "disagree": 0}, "on_each_pair's_order": {"agree": 2, "disagree": 1}, "mean_difference": -0.01, "mean_absolute_difference_as_percent_of_the_mean_size": 10.0, "mean_absolute_difference_in_changes_between_members_as_percent_of_their_mean_size": 50.0}, "LAK against r²SCAN": {"on_each_member's_sign": {"agree": 3, "disagree": 0}, "on_each_pair's_order": {"agree": 3, "disagree": 0}, "mean_difference": -0.0667, "mean_absolute_difference_as_percent_of_the_mean_size": 4.7, "mean_absolute_difference_in_changes_between_members_as_percent_of_their_mean_size": 12.5}, "HSE06 against r²SCAN": {"on_each_member's_sign": {"agree": 3, "disagree": 0}, "on_each_pair's_order": {"agree": 3, "disagree": 0}, "mean_difference": -0.0333, "mean_absolute_difference_as_percent_of_the_mean_size": 2.3, "mean_absolute_difference_in_changes_between_members_as_percent_of_their_mean_size": 12.5}, "r²SCAN with spin–orbit coupling against r²SCAN": {"on_each_member's_sign": {"agree": 3, "disagree": 0}, "on_each_pair's_order": {"agree": 0, "disagree": 3}, "mean_difference": 0.333, "mean_absolute_difference_as_percent_of_the_mean_size": 60.5, "mean_absolute_difference_in_changes_between_members_as_percent_of_their_mean_size": 312.5}}}]}